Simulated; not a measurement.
{"formula": "C9H10N4S2", "space_group": "P-1", "property": "band gap under pressure", "method": {"name": "r²SCAN+rVV10, from cells of slightly less and more volume with the shape and atoms relaxed, at 0 K", "program": "dft", "known_error": "In our tests of r²SCAN on nine mostly stiff crystals without moments, the gap's dE/d ln V was on average 1.0 eV from the measured one and its dE/dP 7 meV per GPa, though a soft crystal's error per GPa can be many times that."}, "notes": ["Its molecules, chains or layers are only weakly bound to one another, so the modulus, and any slope per GPa, is rough.", "The remaining notes are on the crystal's structure and ground state.", "In a crystal of molecules, the gap in r²SCAN+rVV10 was typically 35 to 45% narrower than by G₀W₀ in our tests."], "caution": "Some of these results are doubtful; see the notes after them.", "values": {"gap_slope_with_pressure_meV_per_GPa": -88.2, "gap_slope_with_log_volume_eV": 0.96, "least_direct_gap_slope_with_log_volume_eV": 0.81, "hydrostatic_bulk_modulus_GPa": 10.8}, "structure": {"cell": {"a": 6.81, "b": 9.19, "c": 9.471, "alpha": 68.49, "beta": 72.32, "gamma": 73.67}, "sites": [["C", "2i", 0.0264, 0.176, 0.4811], ["C", "2i", 0.0875, 0.7186, 0.4414], ["C", "2i", 0.1881, 0.3624, 0.0768], ["C", "2i", 0.205, 0.0777, 0.0789], ["C", "2i", 0.2578, 0.2393, 0.0133], ["C", "2i", 0.2644, 0.1551, 0.607], ["C", "2i", 0.2729, 0.6456, 0.9447], ["C", "2i", 0.3871, 0.7151, 0.8038], ["C", "2i", 0.3945, 0.4344, 0.8433], ["H", "2i", 0.0308, 0.856, 0.5962], ["H", "2i", 0.0883, 0.3717, 0.1871], ["H", "2i", 0.0948, 0.063, 0.1918], ["H", "2i", 0.1328, 0.0578, 0.0004], ["H", "2i", 0.1859, 0.6993, 0.035], ["H", "2i", 0.2437, 0.6504, 0.4458], ["H", "2i", 0.3441, -0.0162, 0.0932], ["H", "2i", 0.4147, 0.8356, 0.7585], ["H", "2i", 0.4626, 0.1632, 0.7251], ["H", "2i", 0.4306, 0.958, 0.4016], ["N", "2i", 0.2241, 0.1044, 0.5072], ["N", "2i", 0.2768, 0.4875, 0.9667], ["N", "2i", 0.3879, 0.2851, 0.8668], ["N", "2i", 0.4437, 0.1064, 0.6566], ["S", "2i", 0.0573, 0.2968, 0.6726], ["S", "2i", 0.5057, 0.5845, 0.6939]], "relaxed_in": "r²SCAN+rVV10", "starting_structure": "a measured one from the Crystallography Open Database"}, "ground_state": {"method": "r²SCAN+rVV10", "program": "dft", "energy_above_hull_meV_per_atom": 216, "band_gap_eV": 3.37, "magnetic_order": "none"}, "notes_on_the_results": {"notes": ["With 2% less and more volume (steps of 0.02 in ln V), and the shape and atoms relaxed, the pressure changes by +0.23 and −0.20 GPa, which is a bulk modulus of 10.8 GPa. Each 1% of volume changes a by 0.41%, b by 0.09% and c by 0.41%, and the angles too.", "The r²SCAN+rVV10 gap changes by −20 meV when squeezed and by +18 meV when stretched, so dE/d ln V is 0.96 eV and dE/dP is −88.2 meV per GPa.", "The least direct gap changes by −17 meV when squeezed and by +15 meV when stretched, so its dE/d ln V is 0.81 eV and its dE/dP is −74.7 meV per GPa.", "A slope of under 1 eV in the volume is within the method's error, so even its sign is unsure."]}, "run_times": {"this_property": ["r²SCAN+rVV10 relaxation in a fixed cell, 11 runs (50 atoms, 80 k-points): from 30 s (7 steps) to 2.0 min (6 steps) on 16 vCPUs, summing to 12 min.", "r²SCAN+rVV10 single point with band energies, 3 runs (50 atoms, 24 k-points, bands at 82 k-points): 13 to 15 s each on 16 vCPUs (AMD EPYC), summing to 41 s.", "Together these used 3.5 vCPU-hours."]}}